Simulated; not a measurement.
{"formula": "GaSb", "space_group": "F-43m", "property": "relaxed structure and ground state", "method": {"name": "RPBE", "program": "dft", "in_general": "The crystal is relaxed with density functional theory in a plane-wave PAW code, using RPBE, a GGA functional, with spin. DFT starts from a learned potential's guess (PET-MAD or PET-OMat) where that lies near the starting structure, and from the starting structure too where the guess goes far. A few collinear magnetic orders are tried wherever a moment survives, and the relaxation keeps the starting symmetry unless such an order lowers it. All this is at 0 K, for perfectly ordered crystals, without zero-point energy, spin–orbit coupling, a Hubbard U or long-range dispersion forces."}, "structure": {"cell": {"a": 6.284}, "sites": [["Ga", "4a", 0, 0, 0], ["Sb", "4c", 0.25, 0.25, 0.25]], "relaxed_in": "RPBE", "starting_structure": "a calculated one from the Materials Project", "before_relaxation": {"space_group": "F-43m", "cell": {"a": 6.137}, "sites": [["Ga", "4a", 0, 0, 0], ["Sb", "4c", 0.25, 0.25, 0.25]]}}, "values": {"volume_Å3_per_atom": 31.02, "density_g_per_cm3": 5.13, "formation_energy_eV_per_atom": -0.192, "band_gap_eV": 0.0, "magnetic_order": "none"}, "notes_on_the_results": {"notes": ["Relaxed GaSb: space group F-43m, 2 atoms in the primitive cell, 31.02 Å³ per atom, 5.13 g/cm³", "Neighbours: Ga has 4 Sb at 2.72 Å [tetrahedron]. Sb has 4 Ga at 2.72 Å [tetrahedron].", "Formation energy: −0.192 eV per atom, from α-Ga (space group Cmce) and rhombohedral Sb (space group R-3m).", "Magnetism: no moments survive from a start with parallel spins.", "Band gap (RPBE): none, or under 0.05 eV, as the valence and conduction bands touch or nearly do. The density of states at the Fermi level, averaged over about 0.1 eV, is under 0.02 per eV per atom."]}, "run_times": {"this_calculation": ["RPBE single point, 3 runs (2 atoms): from 3 s (1,024 k-points, spin-polarised, light settings) to 5 s (1,024 k-points, light settings) on 4 vCPUs (Intel Xeon), summing to 13 s.", "RPBE relaxation, 2 runs (2 atoms): 21 s (12×12×12 k-mesh, 5 steps) and 48 s (15×15×15 k-mesh, 4 steps) on 4 vCPUs (Intel Xeon).", "RPBE single point with band energies, 3 runs (2 atoms, 9×9×9 k-mesh): from 1 s (bands at 9 k-points) to 7 s (bands at 376 k-points) on 4 vCPUs (Intel Xeon), summing to 12 s.", "Together these used 6.3 vCPU-minutes."]}}